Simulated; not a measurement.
{"formula": "MnRu3", "space_group": "P6_3/mmc", "property": "magnetic moments under pressure", "method": {"name": "r²SCAN, from cells of slightly less and more volume with the shape and atoms relaxed, at 0 K", "program": "dft", "known_error": "In our tests of r²SCAN on three strongly magnetic metals, the net moment's fall with pressure was within 12% of the measured one in two of them, but three times too small in YFe₂, and in 29 crystals whose d ln m/d ln V was 1 or more, another meta-GGA found no magnetic order in half, and typically differed by a factor of two in the rest."}, "notes": ["The remaining notes are on the crystal's structure and ground state.", "r²SCAN can give a metal moments that are too large, or that the real one lacks, and can choose the wrong order."], "caution": "The crystal's structure or ground state is in some doubt; see the notes after the results.", "structure": {"cell": {"a": 5.383, "c": 4.296}, "sites": [["Mn", "2c", "1/3", "2/3", 0.25], ["Ru", "6h", 0.8325, 0.665, 0.25]], "relaxed_in": "r²SCAN", "starting_structure": "a calculated one from the Materials Project"}, "values": {"log_moment_slope_with_log_volume": 1.91, "hydrostatic_bulk_modulus_GPa": 234}, "ground_state": {"method": "r²SCAN", "program": "dft", "energy_above_hull_meV_per_atom": 35, "magnetic_order": "ferrimagnetic"}, "notes_on_the_results": {"notes": ["With 2% less and more volume (steps of 0.02 in ln V), and the shape and atoms relaxed, in the same magnetic order, the pressure changes by +4.91 and −4.45 GPa, which is a bulk modulus of 234 GPa. Each 1% of volume changes a by 0.32% and c by 0.36%.", "The integral of the spin density's size, which is 1.41 μB per atom, changes by −3.86% when squeezed and by +3.78% when stretched, so d ln m/d ln V is 1.91. The net moment changes by +0.015 and −0.020 μB per formula unit.", "The remaining notes are on the crystal's structure and ground state.", "The ground state leaves out spin–orbit coupling, which is strong on Ru, and can change or remove the moments, and with them the order and any gap."]}, "run_times": {"this_property": ["r²SCAN relaxation in a fixed cell, 5 runs (8 atoms, 972 k-points, spin-polarised, 3 steps): 13 to 21 s each on 16 vCPUs (AMD EPYC), summing to 83 s."]}}